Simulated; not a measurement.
{"material": "amorphous SiO₂/largely crystalline HfO₂ with an oxide layer of 75% Zr and 25% Nd", "family": "dipole layers between amorphous silica and largely crystalline hafnia", "design": {"dopant": "Zr", "codopant": "Nd", "share": 25}, "added_cations_1e14_per_cm2": {"Nd": 1.81, "Zr": 5.44}, "method": "Learned potentials made this structure. NEP89 quenched the two films, and PET-MAD relaxed them, and then, with every mass set to 25 u, melted the middle of the stack at 5000 K, held it at 3200 K for 4.5 ps, cooled it to 1400 K in 9 ps and then to 100 K, and relaxed it. r²SCAN in our DFT code at 500 eV (PAW, Γ point, dipole correction) then relaxed it for up to 12 steps, towards 0.12 eV/Å. Atoms tagged 0 stayed where the potentials put them, and those tagged 2 moved as one body. The undoped stacks' and crystalline oxides' values were calculated beforehand in our DFT code, with the same PAW files. A threshold shift is the vacuum step of a blank, which is the same stack with a layer of HfO₂, less this stack's. The learned potential is poor for open 4f shells, so it melted La in place of Nd, and only the DFT relaxation tells the two apart. There Nd is trivalent, with its 4f electrons held in the core, so their levels are left out of the gap.", "check_against_measurements": "This method missed its check: for six elements, differences between mean shifts were 0.32 V off, where 0.25 was allowed and predicting no change gives 0.44. That supports a large change's direction, and not its size. The other quantities are unchecked. No measured shift was compared for Nd. No measured shift was compared for Zr.", "limits": "There is no silicon channel, gate metal or fixed charge, and the layer was put at the interface by hand. The potentials have no explicit long-range electrostatics. PET-MAD's energies favour large dipoles more than r²SCAN's do, so it probably exaggerates differences between layers. The slab's free faces can set its gap. The melt's height is fixed by an assumed volume for each oxide, which the added thickness mostly repeats.", "note": "This is one small glass. Its step scatters from glass to glass by 0.6 to 1.2 V, depending on the layer, so only the mean of many is a prediction. A state's shares are as our DFT code divides it among the atoms, and another division would give other shares.", "caution": "Some of these results are doubtful; see the notes after them.", "zero_of_the_shifts": "The blank only adds HfO₂ to HfO₂, which should shift nothing, yet its vacuum step lies 0.26 ± 0.05 V from that of the stack with no layer, for an unknown cause. So the zero of these shifts is unsure by about that much, and those from the blank were mostly more negative than the measured ones. This layer's mean shift is negative from the blank and positive from the stack with no layer, so the calculation doesn't show which way it moves a threshold.", "threshold_shift_of_all_cells_V": {"mean": -0.208, "standard_error": 0.073, "cells": 128, "mean_from_the_stack_with_no_layer": 0.056}, "r2SCAN": {"vacuum_step_hafnia_less_silica_eV": 0.499, "slab_gap_eV": 2.602, "highest_filled_state_shares": {"O": 0.95, "Si": 0.0, "Hf": 0.05, "Zr": 0.0, "Nd": 0.0}, "lowest_empty_state_shares": {"O": 0.53, "Si": 0.47, "Hf": 0.0, "Zr": 0.0, "Nd": 0.0}, "threshold_shift_V": -1.788, "largest_force_left_eV_per_angstrom": 0.093, "dopants": {"Nd": {"effective_coordination_number": 5.96, "oxygen_bond_angstrom": 2.426, "share_of_its_oxygens_on_Si": 0.38, "share_of_its_oxygens_on_Hf": 0.62}, "Zr": {"effective_coordination_number": 4.96, "oxygen_bond_angstrom": 2.053, "share_of_its_oxygens_on_Si": 0.36, "share_of_its_oxygens_on_Hf": 0.57}}, "Si_O_Si_bridges": 40, "oxygens_on_one_Si": 15, "O_O_bonds": 0}, "structure_from_the_learned_potentials": {"cell_angstrom": [10.5, 10.5, 29.0], "elements": "O O O Si O Si Si Si Si O O O Si O O Si O O Si O Si O O Si O Si O Si O Si O O O O O Si O O Si O Si O O O O O O Si O O O O O O O Si O Si Si Si Si O Si O O O O O Si O O O O Hf O Hf Hf O O O O O O O O O Hf Hf O O O Hf O Hf O O O O Hf O Hf O O O Hf O Hf Hf O O O O Hf Hf Hf O Hf Hf O Hf O O O Hf Hf Hf O O O Hf O Hf O O O O O O O O Hf O O O O O O O Zr Zr O O Zr O O Zr O O Zr O Nd Nd O Zr O O O", "tags": "10100111100101111100001100001000111111010101001000010001111010110101010022122122122221112121112222212211211121221221111211112212122111212111122211111111111111111111111", "positions_angstrom": [[8.997, 4.648, 9.534], [8.64, 5.703, 7.409], [2.404, 9.899, 9.133], [5.654, 4.928, 6.599], [6.681, 10.021, 8.709], [6.534, 1.128, 8.924], [7.369, 5.349, 13.066], [3.401, 6.885, 13.495], [10.489, 5.363, 9.802], [6.353, 4.644, 8.046], [8.553, 8.902, 7.291], [3.176, 2.583, 9.932], [1.719, 0.686, 8.39], [9.264, 0.677, 11.55], [7.077, 6.43, 11.884], [1.742, 9.437, 16.945], [5.52, 1.415, 10.123], [2.751, 8.305, 16.321], [2.967, 1.622, 5.821], [2.766, 3.223, 5.51], [8.082, 9.222, 8.788], [2.188, 3.916, 7.879], [7.741, 7.817, 9.568], [2.562, 4.002, 9.47], [8.873, 7.211, 5.262], [7.969, 4.474, 8.256], [9.904, 9.843, 5.25], [2.728, 4.519, 6.464], [6.16, 4.8, 14.007], [0.227, 0.651, 5.791], [0.451, 7.987, 6.632], [4.494, 1.259, 5.328], [7.009, 0.926, 12.861], [9.409, 9.83, 9.442], [7.842, 3.94, 12.409], [2.678, 8.376, 9.16], [0.638, 1.269, 9.613], [3.655, 5.221, 9.767], [8.563, 2.838, 5.868], [4.735, 2.939, 12.054], [8.208, 5.837, 5.838], [8.097, 1.544, 9.38], [2.876, 1.287, 7.415], [7.341, 9.085, 11.747], [8.455, 3.114, 7.482], [5.592, 3.574, 5.734], [1.819, 6.998, 13.308], [9.53, 8.482, 6.078], [0.432, 0.506, 7.407], [6.58, 5.996, 5.791], [1.726, 0.815, 5.129], [10.346, 6.22, 11.164], [4.114, 5.325, 6.725], [0.811, 6.047, 8.418], [7.326, 1.817, 5.453], [6.892, 7.718, 10.952], [5.337, 7.425, 10.385], [4.196, 1.841, 10.999], [4.071, 6.46, 10.724], [1.43, 6.865, 7.166], [8.136, 10.365, 12.457], [1.761, 5.754, 6.015], [9.543, 0.856, 9.966], [1.132, 4.244, 10.184], [8.563, 4.352, 5.182], [4.01, 6.029, 12.246], [5.712, 1.647, 7.566], [2.841, 7.607, 10.492], [5.797, 2.002, 5.996], [9.0, 9.907, 13.759], [2.737, 7.598, 7.796], [9.898, 2.016, 5.487], [8.186, 3.076, 22.058], [9.66, 10.075, 23.442], [4.392, 8.137, 19.52], [9.662, 3.075, 23.442], [1.823, 8.325, 22.339], [7.008, 8.679, 20.199], [0.456, 4.823, 23.81], [2.936, 6.575, 22.055], [0.748, 8.476, 17.776], [5.657, 6.577, 21.861], [8.515, 1.326, 23.871], [3.264, 4.825, 23.869], [8.184, 6.578, 22.059], [1.196, 2.98, 17.957], [5.772, 2.823, 19.72], [1.407, 6.559, 16.707], [0.455, 8.326, 23.813], [10.49, 6.848, 15.26], [5.656, 10.076, 21.861], [8.207, 8.976, 18.593], [4.353, 1.214, 19.685], [0.577, 6.67, 19.73], [0.409, 3.074, 21.854], [5.704, 1.325, 23.818], [2.938, 3.076, 22.054], [8.515, 8.328, 23.871], [4.41, 3.074, 23.445], [2.162, 10.499, 18.114], [7.073, 1.327, 22.346], [3.262, 1.326, 23.868], [2.171, 4.786, 16.181], [4.819, 9.956, 15.54], [7.074, 4.826, 22.345], [4.103, 8.331, 13.692], [4.191, 6.236, 19.148], [0.571, 9.913, 19.612], [0.407, 10.074, 21.855], [6.702, 4.708, 19.94], [0.407, 6.576, 21.856], [8.516, 4.828, 23.87], [8.262, 5.212, 18.773], [7.071, 8.327, 22.348], [1.825, 4.824, 22.339], [1.357, 1.44, 20.141], [2.877, 2.027, 18.556], [5.707, 0.908, 16.551], [8.991, 3.14, 18.729], [4.407, 10.075, 23.445], [1.681, 8.336, 20.296], [3.917, 1.868, 16.906], [1.596, 4.779, 20.257], [8.339, 2.702, 16.948], [1.824, 1.326, 22.338], [9.66, 6.576, 23.442], [9.617, 5.127, 20.163], [5.704, 4.825, 23.815], [8.799, 8.803, 16.504], [4.407, 6.574, 23.445], [5.659, 3.075, 21.86], [9.447, 10.437, 15.586], [0.471, 4.25, 13.894], [6.421, 2.622, 17.736], [3.262, 8.325, 23.867], [7.728, 0.9, 16.118], [0.455, 1.326, 23.81], [6.86, 1.267, 20.28], [4.882, 6.332, 17.342], [9.679, 8.25, 19.796], [0.281, 3.342, 19.76], [2.935, 10.076, 22.055], [8.184, 10.076, 22.058], [5.703, 8.325, 23.82], [5.713, 2.335, 15.016], [10.314, 5.981, 17.841], [4.076, 3.84, 18.929], [1.034, 10.18, 15.67], [4.87, 7.883, 15.719], [5.367, 9.844, 19.816], [9.509, 0.061, 18.518], [3.517, 0.617, 11.766], [6.352, 2.78, 13.154], [2.456, 2.175, 14.594], [6.302, 9.989, 17.993], [0.081, 5.996, 13.242], [7.79, 7.002, 18.01], [8.574, 6.042, 13.922], [1.14, 3.195, 15.473], [9.931, 2.058, 15.822], [3.123, 0.09, 13.939], [4.63, 4.226, 16.048], [8.118, 4.68, 16.666], [8.494, 6.803, 15.993], [6.709, 7.415, 15.36], [3.894, 6.202, 14.879], [2.359, 6.429, 18.543]]}, "structure_after_r2SCAN": {"cell_angstrom": [10.5, 10.5, 29.0], "elements": "O O O Si O Si Si Si Si O O O Si O O Si O O Si O Si O O Si O Si O Si O Si O O O O O Si O O Si O Si O O O O O O Si O O O O O O O Si O Si Si Si Si O Si O O O O O Si O O O O Hf O Hf Hf O O O O O O O O O Hf Hf O O O Hf O Hf O O O O Hf O Hf O O O Hf O Hf Hf O O O O Hf Hf Hf O Hf Hf O Hf O O O Hf Hf Hf O O O Hf O Hf O O O O O O O O Hf O O O O O O O Zr Zr O O Zr O O Zr O O Zr O Nd Nd O Zr O O O", "tags": "10100111100101111100001100001000111111010101001000010001111010110101010022122122122221112121112222212211211121221221111211112212122111212111122211111111111111111111111", "positions_angstrom": [[9.002, 4.647, 9.524], [8.64, 5.703, 7.409], [2.4, 9.895, 9.108], [5.654, 4.928, 6.599], [6.681, 10.021, 8.709], [6.538, 1.128, 8.926], [7.436, 5.484, 13.046], [3.542, 6.988, 13.436], [10.49, 5.379, 9.798], [6.353, 4.644, 8.046], [8.553, 8.902, 7.291], [3.182, 2.603, 9.897], [1.719, 0.686, 8.39], [9.296, 0.75, 11.524], [7.065, 6.578, 11.904], [1.837, 9.606, 16.807], [5.523, 1.442, 10.102], [2.865, 8.504, 16.164], [2.967, 1.622, 5.821], [2.766, 3.223, 5.51], [8.082, 9.222, 8.788], [2.188, 3.916, 7.879], [7.76, 7.828, 9.566], [2.563, 4.027, 9.471], [8.873, 7.211, 5.262], [7.969, 4.474, 8.256], [9.904, 9.843, 5.25], [2.728, 4.519, 6.464], [6.255, 4.944, 14.009], [0.227, 0.651, 5.791], [0.451, 7.987, 6.632], [4.494, 1.259, 5.328], [7.014, 1.07, 12.78], [9.41, 9.852, 9.425], [7.864, 4.092, 12.327], [2.698, 8.38, 9.16], [0.644, 1.29, 9.59], [3.662, 5.249, 9.742], [8.563, 2.838, 5.868], [4.756, 3.057, 11.964], [8.208, 5.837, 5.838], [8.1, 1.556, 9.353], [2.876, 1.287, 7.415], [7.346, 9.221, 11.673], [8.455, 3.114, 7.482], [5.592, 3.574, 5.734], [1.96, 7.074, 13.227], [9.53, 8.482, 6.078], [0.432, 0.506, 7.407], [6.58, 5.996, 5.791], [1.726, 0.815, 5.129], [10.365, 6.304, 11.102], [4.114, 5.325, 6.725], [0.811, 6.047, 8.418], [7.326, 1.817, 5.453], [6.888, 7.822, 10.941], [5.351, 7.482, 10.321], [4.212, 1.901, 10.984], [4.112, 6.486, 10.695], [1.43, 6.865, 7.166], [8.134, 10.487, 12.434], [1.761, 5.754, 6.015], [9.549, 0.88, 9.942], [1.135, 4.265, 10.185], [8.563, 4.352, 5.182], [4.124, 6.061, 12.217], [5.712, 1.647, 7.566], [2.863, 7.62, 10.494], [5.797, 2.002, 5.996], [8.995, 10.047, 13.734], [2.737, 7.598, 7.796], [9.898, 2.016, 5.487], [8.275, 3.349, 21.883], [9.749, 10.348, 23.268], [4.486, 8.401, 19.374], [9.751, 3.348, 23.268], [1.912, 8.598, 22.164], [7.099, 8.945, 20.038], [0.545, 5.096, 23.635], [3.025, 6.848, 21.88], [0.856, 8.637, 17.631], [5.746, 6.85, 21.686], [8.604, 1.599, 23.696], [3.353, 5.098, 23.694], [8.273, 6.851, 21.884], [1.284, 3.197, 17.786], [5.858, 3.07, 19.566], [1.567, 6.701, 16.556], [0.544, 8.599, 23.638], [10.605, 7.031, 15.134], [5.745, 10.348, 21.687], [8.306, 9.197, 18.443], [4.439, 1.472, 19.546], [0.694, 6.944, 19.546], [0.498, 3.347, 21.68], [5.793, 1.598, 23.643], [3.027, 3.348, 21.879], [8.604, 8.6, 23.696], [4.499, 3.347, 23.27], [2.248, 10.715, 17.939], [7.162, 1.599, 22.172], [3.352, 1.599, 23.693], [2.347, 4.92, 16.043], [4.887, 10.169, 15.384], [7.164, 5.099, 22.17], [4.23, 8.446, 13.553], [4.332, 6.495, 19.038], [0.665, 10.173, 19.448], [0.496, 10.347, 21.681], [6.766, 4.969, 19.778], [0.496, 6.849, 21.681], [8.605, 5.101, 23.695], [8.348, 5.436, 18.64], [7.16, 8.6, 22.173], [1.914, 5.097, 22.164], [1.452, 1.702, 19.964], [2.966, 2.259, 18.412], [5.77, 1.123, 16.409], [9.083, 3.388, 18.568], [4.496, 10.348, 23.271], [1.786, 8.613, 20.115], [3.984, 2.106, 16.754], [1.701, 5.04, 20.074], [8.42, 2.945, 16.792], [1.913, 1.599, 22.164], [9.749, 6.849, 23.267], [9.715, 5.392, 20.004], [5.793, 5.098, 23.64], [8.891, 9.001, 16.376], [4.496, 6.847, 23.27], [5.748, 3.347, 21.686], [9.521, 10.654, 15.532], [0.563, 4.378, 13.833], [6.492, 2.879, 17.571], [3.351, 8.598, 23.692], [7.795, 1.137, 15.975], [0.544, 1.599, 23.635], [6.963, 1.527, 20.086], [5.067, 6.57, 17.248], [9.782, 8.527, 19.642], [0.375, 3.619, 19.591], [3.024, 10.349, 21.88], [8.273, 10.349, 21.883], [5.792, 8.598, 23.645], [5.779, 2.556, 14.933], [10.475, 6.153, 17.68], [4.181, 4.085, 18.704], [1.116, 10.33, 15.52], [5.018, 8.083, 15.608], [5.459, 10.101, 19.658], [9.632, 0.281, 18.255], [3.535, 0.679, 11.738], [6.373, 2.936, 13.086], [2.5, 2.227, 14.433], [6.377, 10.203, 17.821], [0.188, 6.116, 13.193], [7.934, 7.226, 17.883], [8.677, 6.167, 13.84], [1.293, 3.301, 15.388], [10.028, 2.254, 15.732], [3.128, 0.124, 13.882], [4.762, 4.427, 16.072], [8.206, 4.928, 16.521], [8.616, 7.01, 15.863], [6.843, 7.648, 15.195], [4.043, 6.376, 14.844], [2.513, 6.675, 18.382]]}, "notes_on_the_results": {"known_limit": "Where our DFT code holds a lanthanide's 4f shell in the core, it uses pslibrary's PAW files with an added f projector. That projector was set by agreement with VASP, so a repeat in VASP isn't wholly independent. "}, "run_times": ["melt and quench of 2 cells with the learned potential PET-MAD, 64 runs (167 atoms): 2,151 to 5,577 s each on 4 vCPUs (AMD EPYC, Intel Xeon).", "r²SCAN relaxation in our DFT code, 128 runs (167 atoms): 138 to 775 s each on 16 vCPUs (AMD EPYC, Intel Xeon).", "HSE06 single point in our DFT code, 4 runs (167 atoms): 468 to 963 s each on 16 vCPUs (AMD EPYC, Intel Xeon)."]}